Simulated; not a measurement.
{"title": "Br• breaking the Ge–Ge back bond of (*Ge)₂GeF₂, on Ge(100)-(2×1), with one F on each dimer atom (after 1 F₂)", "sort": "a radical's attack on a back bond", "process": "chemical etching, by neutral molecules or atoms in a vacuum, with no ions, light or solvent", "equation": "(*Ge)₂GeF₂ + Br(g) → (*Ge)GeBrF₂ + *Ge•", "notation": "A star marks an atom that is bound to the rest of the solid, a dot a dangling bond, and (g) one molecule or atom in the gas.", "surface": "Ge(100)-(2×1), with one F on each dimer atom. It was made from the H-ended face, with F in place of each H. The surface had already been through (*Ge)₂(*GeF)GeF + F₂(g) → (*Ge)₂GeF₂ + *GeF₂. Each earlier step gave the lowest such product that a search found, whatever its barrier.", "molecules": ["Br, bromine atom"], "series": [{"series": "A radical breaks one of a surface atom's bonds (the surface: Ge(100)-(2×1), with one F on each dimer atom; the site: 1; the bond: to *Ge (a back bond); the atom's end groups: F₂; the atom's bonds to the solid: 2; the atom that the radical attacks: the reacting one; the earlier steps: 1 × F₂)", "what_changes": "the etchant", "here": "Br"}, {"series": "A radical breaks one of a surface atom's bonds (the etchant: Br; the atom's end groups: F₂; the atom's bonds to the solid: 2; the atom that the radical attacks: the reacting one; the earlier steps: 1 × F₂; the kind of bond: one to the solid)", "what_changes": "the surface and its site", "here": "Ge(100)-(2×1), with one F on each dimer atom; site 1; (*Ge)₂GeF₂; bond to *Ge (a back bond)"}, {"series": "A radical breaks one of a surface atom's bonds (the etchant: Br; the surface: Ge(100)-(2×1), with one F on each dimer atom; the site: 1; the atom's end groups at first: F; the atom that the radical attacks: the reacting one; the kind of bond: one to the solid; the earlier steps' gas: F₂)", "what_changes": "the number of earlier steps on that atom", "here": "1, (*Ge)₂GeF₂, bond to *Ge (a back bond)"}], "method": {"slab": "The slab was cut from the bulk crystal, with 7 atomic layers and an H-capped back. The lowest 2 layers and their H are held. For this record DFT relaxed all but the 32 held atoms of the slab's 82 (Ge₅₆H₁₆F₁₀), in a periodic cell of 11.31 by 11.31 Å at 90° (1.28 nm²) that is 27.5 Å high.", "dft": "Plane-wave PAW DFT, with a cutoff of 570 eV (around which the plane waves fade out), a 2×2 mesh of k-points shifted from Γ by 0.5 and 0.5 of a step, Gaussian smearing of 0.01 eV and a dipole correction. Each gas is one molecule in a box, at the same cutoff. Structures were converged on r²SCAN+rVV10's own forces, to 0.03 eV/Å unless a doubt says otherwise, by our optimiser, in which a learned potential only chooses the next point. Each energy is then a single point with a search for lower electronic states, magnetic ones included. The values in HSE06-D3(BJ), rev-vdW-DF2 and RPBE are such single points on r²SCAN+rVV10's structures, and not those methods' own minima or saddles. RPBE has no dispersion term, so can put a state that dispersion binds, as it does a large adsorbed molecule, far too high.", "search": "Paths were searched with the potential PET-MAD (PET-MAD-S 1.6, learned from r²SCAN without spin), with D3(BJ) added. From 2 choices of reacting atoms it relaxed 98 poses with the bonds half made, tried to climb from 7 of them to saddles, and drove the bonds from 10 other starts, and found 11 paths, repeats included. The lowest paths, if any, were then tried in DFT. A lower path, or another reaction altogether, may exist. Any barrier between the gas and the path's start wasn't searched for in DFT. Beside those counts, a second search from 24 new starts, with another learned potential, offered DFT one further path. Paths that begin after some other reaction were refused. That was so for 1 of the first search's tries, so another reaction may come first. The lowest product was also sought by a second search, from new starts. Products with no other broken bond were also sought from every side of the bond. DFT's best path from those searches gave no barrier's value. In a further try DFT led the etchant to the bond along 5 open lines, which PET-MAD had helped to choose. On a line, one of the etchant's atoms was held near points 0.2 Å apart while the rest relaxed roughly, and was then let go. Saddles were sought freely from the humps of any line that ended as asked. Of 5 starts, 5 gave the step's new bonds with no other change, and none took the etchant to another atom or bond. The path that is given came from that try.", "zero_point_terms": "They are harmonic, from the vibrations of 9 atoms at and around the reacting bonds, with all the others held.", "warnings": "The optimiser's points go through the program's interface for dynamics, which can warn of a trajectory's energy whenever the search jumps to an unrelated structure. A real change of electronic state at a given structure shows against its single point, and is then listed as a doubt."}, "known_errors": ["For five abstractions of H from silanes and germane by H or Br atoms in the gas, whose measured activation energies are 0.03 to 0.22 eV, r²SCAN+rVV10 and HSE06-D3(BJ) gave no barrier, and CCSD(T) on r²SCAN+rVV10's paths was 67% too low, so all missed our mark. The highest step of one atom's removal didn't predict the measured activation energies of eight whole etches of Si and SiO₂, and missed our mark. Three of those, all by halogens or their atoms, had a stage for which no path to a stable product was found, and the other five were off by 0.8 eV on average (about 80%).", "In a random 44 steps with a whole barrier, a harder search from another seed moved that by a mean 0.04 eV (3%), and lowered no highest saddle by over 0.05 eV, but in two it found only a barrier 0.3 or 0.5 eV (5 or 48%) higher. Of eight with a partial or stray path, it lowered one by 1.05 eV (75% of those barriers' mean). Of 11 with no barrier, it gave a saddle in one. ", "Energies are electronic ones, extrapolated to no smearing, with no zero-point, thermal or entropy terms and no spin–orbit coupling. They hold for this slab and coverage, and the slab's size wasn't varied for this case.", "A surface that earlier steps prepared may not be in its lowest form. "], "doubts": ["Semilocal DFT spreads an unpaired electron too widely, which usually lowers a radical's barriers, and can remove them.", "Spin–orbit coupling is left out. It lowers a free halogen atom more than a bound one, so energies from the gas are too low, slightly for Cl and most for I.", "Some of these results are doubtful; see the notes after them."], "reacting_bonds": {"mechanism_searched": "The radical binds to the reacting Ge atom, and the bond parts. An attack on the bond's other atom is another step.", "site_and_mechanism": "directly", "bonds_to_form": ["Ge49–Br83"], "bonds_to_break": ["Ge49–Ge42"]}, "outcome": "No barrier was found along this path. DFT followed it to the reacted state. It starts 0.11 eV below the reactants apart, with the gas's nearest atom 3.5 Å from one of the surface's. The etchant was led in along one line, and was let go 2.8 Å from the atom at which it was aimed. From any point to a later one the energy rose by no more than 0.01 eV. A free etchant may well be drawn to another atom first.", "values": [{"quantity": "barrier from the path's start to its end", "definition": "No saddle was found, in r²SCAN+rVV10. The other methods didn't test that.", "eV": {"r²SCAN+rVV10": 0.0}}, {"quantity": "reaction energy", "definition": "The energy of the path's end less that of the reactants apart. It's negative where the step releases energy. The product is the minimum in which this path ends, and may not be the lowest.", "eV": {"r²SCAN+rVV10": -1.33, "HSE06-D3(BJ)": -1.2, "rev-vdW-DF2": -1.49, "RPBE": -1.01}, "agreement": "The slab's 3 methods with dispersion agree on the sign, and span 0.29 eV, or 22% of r²SCAN+rVV10's value. RPBE, without dispersion, has the same sign as r²SCAN+rVV10.", "zero_point_term_to_add_eV": {"r²SCAN+rVV10": 0.01}}, {"quantity": "reaction energy to the lowest product found", "definition": "The same equation's energy, to the lowest product of a separate search over sites and conformers, which a learned potential proposed and DFT relaxed. No path to that product was calculated. This case's series take this value. Its route or site: directly. In it Ge42 is bonded to Ge37, Ge50 and Ge34; Ge49 is bonded to F81, F73, Br83 and Ge41; Br83 is bonded to Ge49.", "eV": {"r²SCAN+rVV10": -1.43, "HSE06-D3(BJ)": -1.2, "rev-vdW-DF2": -1.6, "RPBE": -1.15}, "agreement": "The slab's 3 methods with dispersion agree on the sign, and span 0.40 eV, or 28% of r²SCAN+rVV10's value. RPBE, without dispersion, has the same sign as r²SCAN+rVV10."}], "states": {"about": "All of these are r²SCAN+rVV10's, unless a key names another method. An atom's number is its place in the cell, and a bonded neighbour is any atom within about 1.3 times the sum of the covalent radii, which at a saddle can be a mere contact. Energies count from the surface before the step, with any arriving gas far away. Bader's charges are left out where their basins were doubtful, and on a slab with covalent bonds between like atoms, where their signs can mislead. Löwdin's are on another scale, and are too positive by the electrons that their orbitals miss, as their mean shows. Atoms' moments are Hirshfeld's. A slab's gap and edges are those of the whole thin slab at its k-points, surface states and underside included, so they aren't the material's own. Those points omit Γ, so they can overstate even the slab's gap, and serve only to compare states. The dipole is the whole cell's, and is positive where its positive end is on top.", "in_order": [{"state": "the surface before the step", "is": "a minimum", "lengths_Å": {"Ge49–Ge42": 2.42}, "bonded_neighbours_Å": {"Ge42": "Ge49 2.42, Ge34 2.45, Ge50 2.45, Ge37 2.45", "Ge49": "F73 1.72, F81 1.77, Ge42 2.42, Ge41 2.42"}, "loewdin_charges_e": {"Ge42": -0.07, "Ge49": 1.08, "mean of all atoms": 0.03}, "gap_eV": {"r²SCAN+rVV10": 1.37, "HSE06-D3(BJ)": 1.8}, "band_edges_from_the_vacuum_eV": {"r²SCAN+rVV10": {"highest_filled": -7.29, "lowest_empty": -5.91}, "HSE06-D3(BJ)": {"highest_filled": -7.61, "lowest_empty": -5.81}}, "dipole_e_Å": -1.77}, {"state": "the arriving gas", "is": "an atom of Br", "bonded_neighbours_Å": {"Br83": "none"}, "loewdin_charges_e": {"Br83": 0.01, "mean of all atoms": 0.01}, "moments_muB": {"molecule": 1.0, "Br83": 1.0}}, {"state": "the path's start", "is": "no minimum, but the outer end of the line along which the etchant was led", "energy_eV": -0.11, "lengths_Å": {"Ge49–Br83": 4.93, "Ge49–Ge42": 2.42}}, {"state": "the path's end", "is": "a minimum", "energy_eV": -1.33, "lengths_Å": {"Ge49–Br83": 2.27, "Ge49–Ge42": 3.22}, "bonded_neighbours_Å": {"Ge42": "Ge37 2.44, Ge50 2.45, Ge34 2.45", "Ge49": "F81 1.72, F73 1.76, Br83 2.27, Ge41 2.47", "Br83": "Ge49 2.27"}, "loewdin_charges_e": {"Ge42": 0.03, "Ge49": 1.15, "Br83": -0.07, "mean of all atoms": 0.03}, "moments_muB": {"cell": 1.0, "Ge42": 0.4}, "gap_eV": {"r²SCAN+rVV10": 0.26, "HSE06-D3(BJ)": 0.57}, "dipole_e_Å": -1.65}]}, "structures": {"about": "Positions in Å of the reacting groups and the atoms that hold them, with the vacuum along +z. The minima and saddles are r²SCAN+rVV10's. The slab is periodic in its plane, so two bonded atoms may be printed a cell apart.", "the path's start": "Ge34 5.66 8.53 12.64; Ge37 8.46 5.63 12.52; Ge41 4.21 4.17 13.96; Ge42 7.14 7.11 13.96; Ge49 5.74 5.57 15.20; Ge50 9.02 7.98 15.27; F73 4.98 6.33 16.54; F81 6.88 4.43 15.92; Br83 3.13 5.35 19.37", "the path's end": "Ge34 5.69 8.46 12.69; Ge37 8.46 5.66 12.50; Ge41 4.23 4.19 14.06; Ge42 7.02 6.90 14.03; Ge49 4.78 5.66 15.97; Ge50 8.90 7.90 15.25; F73 4.66 7.36 15.53; F81 6.24 5.56 16.86; Br83 3.02 5.50 17.41"}, "notes_on_the_results": {"doubts": ["In the lowest product the total moment doesn't fit the number of electrons, since levels are partly filled over the k-points. That is no true spin state of one reacting site.", "The single point of the path's end has a force of 0.30 eV/Å, where the run that made its structure had 0.02.", "The program warned of the electronic state or energy of the path's end (changed spin)."]}, "run_times": ["r²SCAN+rVV10 relaxation, with the learned potential PET-MAD choosing the steps, 18 runs (80 to 83 atoms): 45 to 3,268 s each on 16 vCPUs (AMD EPYC, AMD EPYC 9755, Intel Xeon).", "r²SCAN+rVV10 single point, with a search for lower electronic states, 22 runs (80 to 83 atoms): 99 to 1,210 s each on 16 vCPUs (AMD EPYC, AMD EPYC 9755, Intel Xeon, Intel Xeon 6975P-C).", "search for the lowest product with the learned potential PET-MAD and D3(BJ), 2 runs (82 to 83 atoms): 175 to 261 s each on 16 vCPUs (AMD EPYC).", "r²SCAN+rVV10 relaxation of a molecule in the DFT code, with the learned potential PET-MAD choosing the steps, 2 runs (1 to 2 atoms): 16 to 313 s each on 8 vCPUs (AMD EPYC, AMD EPYC 9755).", "r²SCAN+rVV10 single point of a molecule in the DFT code, with a search for lower electronic states, 2 runs (1 to 2 atoms): 18 to 397 s each on 8 vCPUs (AMD EPYC, AMD EPYC 9755).", "relaxations with the learned potential PET-MAD and D3(BJ) (82 atoms): 138 s on 8 vCPUs (AMD EPYC).", "search for the step's paths with the learned potential PET-MAD and D3(BJ) (83 atoms): 1,921 s on 16 vCPUs (AMD EPYC).", "starts for a second search with the learned potential PET-MAD and D3(BJ) (83 atoms): 143 s on 8 vCPUs (AMD EPYC).", "searches for saddles and their ends with a learned potential, and not DFT (83 atoms): 166 s on one shared H100.", "single points on a second search's paths with the learned potential PET-MAD and D3(BJ) (83 atoms): 49 s on 4 vCPUs (Intel Xeon).", "r²SCAN+rVV10 search for saddles and their ends in the DFT code, with the learned potential PET-MAD choosing the steps, 2 runs (83 atoms): 17,800 to 20,745 s each on 16 vCPUs (Intel Xeon).", "first guesses at the step's saddles with the learned potential PET-MAD and D3(BJ) (83 atoms): 232 s on 16 vCPUs (AMD EPYC).", "relaxations with a learned potential, and not DFT (83 atoms): 41 s on one shared H100.", "checks of the proposed structures with the learned potential PET-MAD and D3(BJ) (83 atoms): 25 s on 8 vCPUs (AMD EPYC).", "rev-vdW-DF2 single point, with a search for lower electronic states, 7 runs (82 to 83 atoms): 110 to 269 s each on 16 vCPUs (AMD EPYC, Intel Xeon, Intel Xeon Platinum 8488C).", "RPBE single point, with a search for lower electronic states, 7 runs (82 to 83 atoms): 93 to 282 s each on 16 vCPUs (AMD EPYC, AMD EPYC 9755, Intel Xeon, Intel Xeon 6975P-C).", "HSE06-D3(BJ) single point, with a search for lower electronic states, 7 runs (82 to 83 atoms): 24 to 46 s each on one H100.", "rev-vdW-DF2 single point of a molecule in the DFT code, with a search for lower electronic states (1 atoms): 193 s on 8 vCPUs (AMD EPYC 9755).", "RPBE single point of a molecule in the DFT code, with a search for lower electronic states (1 atoms): 119 s on 8 vCPUs (Intel Xeon).", "HSE06-D3(BJ) single point of a molecule in the DFT code, with a search for lower electronic states (1 atoms): 175 s on 8 vCPUs (Intel Xeon).", "r²SCAN+rVV10 force constants by finite differences in the DFT code, 6 runs (82 to 83 atoms): 764 to 3,329 s each on 16 vCPUs (AMD EPYC, Intel Xeon 6975P-C).", "r²SCAN+rVV10 force constants by finite differences in the DFT code (1 atoms): 215 s on 8 vCPUs (AMD EPYC 9755).", "search for open lines to the bond with the learned potential PET-MAD and D3(BJ) (83 atoms): 736 s on 16 vCPUs (AMD EPYC).", "r²SCAN+rVV10 search for a direct attack in the DFT code, with the learned potential PET-MAD choosing the steps, 5 runs (83 atoms): 1,721 to 5,899 s each on 16 vCPUs (AMD EPYC).", "search for an intact product with the learned potential PET-MAD and D3(BJ) (83 atoms): 206 s on 16 vCPUs (Intel Xeon)."]}